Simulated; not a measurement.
{"formula": "Au4In3Sb3", "space_group": "P3m1", "property": "electric field gradients and quadrupole couplings", "method": {"name": "r²SCAN", "program": "dft", "known_error": "These runs use's own PAW data, which differ from the ground state's."}, "notes": ["The gradients are for atoms at rest. Vzz is the tensor's principal value of largest size. A coupling is the size of eQVzz/h, for the isotope's tabulated quadrupole moment Q (Stone, IAEA, INDC(NDS)-0833, 2021). A site's number counts its element's sites in the structure's order.", "Spin–orbit coupling is left out, which can move the gradients at and beside Au, In and Sb. In our tests it moved some heavy elements' by next to nothing, and Bi's in Bi₂Se₃ by over half."], "caution": "Some of these results are doubtful; see the notes after them.", "values": {"sites": {"Au1": {"Vzz_1e21_V_per_m2": 2.6, "asymmetry": 0.0, "Vzz_axis": "along c (along its bonds to Au and In)", "isotope": "197Au", "quadrupole_coupling_size_MHz": 34.4, "highest_NQR_line_MHz": 17.2}, "Au2": {"Vzz_1e21_V_per_m2": 1.97, "asymmetry": 0.0, "Vzz_axis": "along c (along its bonds to Au and In)", "isotope": "197Au", "quadrupole_coupling_size_MHz": 26.0, "highest_NQR_line_MHz": 13.0}, "Au3": {"Vzz_1e21_V_per_m2": -1.25, "asymmetry": 0.0, "Vzz_axis": "along c (along its bonds to Au and In)", "isotope": "197Au", "quadrupole_coupling_size_MHz": 16.5, "highest_NQR_line_MHz": 8.24}, "Au4": {"Vzz_1e21_V_per_m2": -5.39, "asymmetry": 0.0, "Vzz_axis": "along c (along its bonds to Au and Sb)", "isotope": "197Au", "quadrupole_coupling_size_MHz": 71.3, "highest_NQR_line_MHz": 35.7}, "In1": {"Vzz_1e21_V_per_m2": 0.39, "asymmetry": 0.0, "isotope": "115In", "quadrupole_coupling_size_MHz": 7.25, "highest_NQR_line_MHz": 1.21}, "In2": {"Vzz_1e21_V_per_m2": 2.63, "asymmetry": 0.0, "isotope": "115In", "quadrupole_coupling_size_MHz": 49.1, "highest_NQR_line_MHz": 8.18}, "In3": {"Vzz_1e21_V_per_m2": 0.71, "asymmetry": 0.0, "isotope": "115In", "quadrupole_coupling_size_MHz": 13.3, "highest_NQR_line_MHz": 2.22}, "Sb1": {"Vzz_1e21_V_per_m2": 9.84, "asymmetry": 0.0, "isotope": "121Sb", "quadrupole_coupling_size_MHz": 129, "highest_NQR_line_MHz": 38.7}, "Sb2": {"Vzz_1e21_V_per_m2": 2.86, "asymmetry": 0.0, "isotope": "121Sb", "quadrupole_coupling_size_MHz": 37.5, "highest_NQR_line_MHz": 11.3}, "Sb3": {"Vzz_1e21_V_per_m2": 0.93, "asymmetry": 0.0, "isotope": "121Sb", "quadrupole_coupling_size_MHz": 12.2, "highest_NQR_line_MHz": 3.67}}}, "structure": {"cell": {"a": 4.588, "c": 13.276}, "sites": [["Au", "1a", 0, 0, 0], ["Au", "1a", 0, 0, 0.2204], ["Au", "1b", "1/3", "2/3", 0.503], ["Au", "1b", "1/3", "2/3", 0.7194], ["In", "1a", 0, 0, 0.4332], ["In", "1a", 0, 0, 0.7834], ["In", "1b", "1/3", "2/3", 0.2904], ["Sb", "1b", "1/3", "2/3", 0.9305], ["Sb", "1c", "2/3", "1/3", 0.1274], ["Sb", "1c", "2/3", "1/3", 0.6022]], "relaxed_in": "r²SCAN", "starting_structure": "a calculated one, made by putting other elements into a structure from the Materials Project or the Crystallography Open Database and relaxing it with the learned potential PET-OMat"}, "ground_state": {"method": "r²SCAN", "program": "dft", "energy_above_hull_meV_per_atom": 66, "magnetic_order": "none"}, "notes_on_the_results": {"notes": ["At Au1, a coarser mesh of k-points changes the gradient by 6%.", "At Au3, a coarser mesh of k-points changes the gradient by 10%.", "By Löwdin's projections in the DFT code, Au1's d orbitals hold 9.64 electrons, and dxy + dx²−y² − (dxz + dyz)/2 − dz² is 0.00, with z along the axis of Vzz; Au2's d orbitals hold 9.60 electrons, and dxy + dx²−y² − (dxz + dyz)/2 − dz² is −0.02, with z along the axis of Vzz; Au4's d orbitals hold 9.63 electrons, and dxy + dx²−y² − (dxz + dyz)/2 − dz² is +0.02, with z along the axis of Vzz. These counts move charge from anions to cations, so they compare only between sites with like neighbours, and to about 0.03 electron. A positive imbalance makes Vzz more positive, but uneven p orbitals, which aren't counted, often outweigh it.", "The gradient at Au1, Au2, Au3 and Au4 is less sure than the known error says. Those of linear gold(I) were 11 to 38% too small, and those of square-planar gold(III) up to 1.9 mm/s off, most of all where the measured one is near zero.", "At In1, In2, In3, Sb1, Sb2 and Sb3, a coarser mesh of k-points may change the gradient by up to a quarter, or by 0.04 × 10²¹ V/m² where it is small."]}, "run_times": {"this_property": ["r²SCAN single point with electric field gradients (10 atoms, 1,944 k-points): 3.6 min on 4 vCPUs (Intel Xeon).", "r²SCAN single point with electric field gradients on a coarser k-mesh as a check (10 atoms, 960 k-points): 85 s on 4 vCPUs (Intel Xeon).", "r²SCAN single point (10 atoms, 484 k-points): 60 s on 4 vCPUs (AMD EPYC).", "Together these used 24 vCPU-minutes."]}}